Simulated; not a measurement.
{"formula": "Na4Ni(P2O7)F2", "space_group": "Imma", "property": "effective masses", "method": {"name": "r²SCAN+U without spin–orbit coupling or phonons, as the bare bands' conductivity masses, averaged over each edge's carriers at 300 K", "program": "The DFT code and BoltzTraP2 26.3.1"}, "notes": ["A carrier's mass is the harmonic mean over directions.", "The distance to the next band is the least at one k-point, among the states within 0.1 eV of the edge.", "The moments are held in their order, which a real crystal may have lost at 300 K. Another order, even of nearly the same energy, can halve or double a heavy mass.", "Values are capped at 50 mₑ. A heavier mass is only rough, and the interpolation's noise can make it far too light.", "These masses can depend strongly on the U, and with the same U two codes differed by a quarter in one of our tests. Real carriers in such a crystal may hop as small polarons, which are left out.", "Coordinates of k are in the reciprocal axes of the conventional cell.", "The remaining notes are on the crystal's structure and ground state.", "In our tests on oxides of divalent Mn or Ni, the gap in r²SCAN with a U was mostly too narrow, by up to 1.8 eV.", "r²SCAN+U can choose the wrong magnetic order, or give one to a crystal that really has none."], "caution": "Some of these results are doubtful; see the notes after them.", "structure": {"cell": {"a": 7.035, "b": 14.954, "c": 7.759}, "sites": [["Na", "8g", 0.25, 0.0167, 0.25], ["Na", "8h", 0, 0.1389, 0.9513], ["Ni", "4c", 0.25, 0.25, 0.25], ["P", "8h", 0, 0.1524, 0.5311], ["O", "4e", 0, 0.25, 0.6291], ["O", "8h", 0, 0.0847, 0.6745], ["O", "16j", 0.1803, 0.1495, 0.422], ["F", "4a", 0, 0, 0], ["F", "4e", 0, 0.25, 0.1329]], "relaxed_in": "r²SCAN+U (U = 2.4 eV on Ni)", "starting_structure": "a calculated one from the Materials Project"}, "values": {"electron_mass_mₑ": "over 50", "electron_masses_by_direction_mₑ": {"along c": "over 50", "along a": "over 50", "along b": "over 50"}, "electron_density_of_states_mass_mₑ": 24, "effective_density_of_conduction_states_at_300_K_per_cm3": 2.9e+21, "conduction_bottom_at": "zone-boundary point k = (0, 0.5, 0.5)", "distance_to_the_next_conduction_band_of_its_spin_eV": 0.08, "hole_mass_mₑ": 18, "hole_masses_by_direction_mₑ": {"along c": 11, "along a": 15, "along b": "over 50"}, "hole_density_of_states_mass_mₑ": 11, "effective_density_of_valence_states_at_300_K_per_cm3": 9.2e+20, "valence_top_at": "zone-boundary point k = (0, 1, 0)", "distance_to_the_next_valence_band_of_its_spin_eV": 0.15}, "ground_state": {"method": "r²SCAN+U", "program": "dft", "energy_above_hull_meV_per_atom": 0, "magnetic_order": "antiferromagnetic"}, "notes_on_the_results": {"notes": ["Electrons, whose edge lies at the zone-boundary point k = (0, 0.5, 0.5): 62 mₑ along c, 120 along a and 600 along b, with a harmonic mean of 110. Their density-of-states mass, with all bands and valleys, is 23.7 mₑ. At the edge's own wavevector, the next band of its spin lies 0.15 eV higher. Among the states within 0.1 eV of the edge, that vertical distance falls to about 0.08 eV.", "Holes, whose edge lies at the zone-boundary point k = (0, 1, 0): 11.0 mₑ along c, 15.4 along a and 68 along b, with a harmonic mean of 17.6. Their density-of-states mass, with all bands and valleys, is 11.0 mₑ. At the edge's own wavevector, the next band of its spin lies 0.24 eV lower. Among the states within 0.1 eV of the edge, that vertical distance falls to about 0.15 eV.", "HSE06 puts the conduction bottom at Γ, so the electrons' masses may differ from these."], "on_the_method": {"known_error": "We have no test on magnets or on bands as narrow as its electrons' and holes', whose masses depend strongly on the functional and the U, and whose real carriers often hop as small polarons."}}, "run_times": {"this_property": ["r²SCAN+U single point with band energies, 5 runs (32 atoms, 96 k-points, spin-polarised): from 36 s (bands at 44 k-points) to 2.4 min (bands at 320 k-points) on 16 vCPUs (AMD EPYC), summing to 7.2 min.", "BoltzTraP2, band interpolation and Boltzmann transport (32 atoms, 14 bands, 357 irreducible k-points): 7 s on 4 vCPUs (AMD EPYC).", "Together these used 1.9 vCPU-hours."]}}